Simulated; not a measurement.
{"series": "Guests put into the same voids of amorphous Ti₃₈B₂₅N₃₇", "what_changes": "the guest", "about": "These values are gathered from the members' own records, and the series may have further members that aren't given here. A pair of members is compared in the methods that have both. The methods disagree on it if two put it in opposite orders, each by more than any stated margin, and it's otherwise too close to tell if one is within that margin. Signs are counted likewise. A percentage is null where the mean size is within the margin. Agreement between methods doesn't show that they're right.", "quantities": [{"quantity": "the mean solution energy of an extra atom that was put into a void, against its element, in eV", "methods_and_checks": ["Plane-wave PAW DFT, on paths that a learned potential proposed, in cells of 100 to 120 atoms that learned potentials quenched. The other methods are single points on them, and PBEsol's and RPBE's are scaled to their own volumes. This missed its check. It rests on three loose measurements of Cu's activation energy, with a mark of 25% on average. The last probably includes the energy of solution, and our mean top over the element is 58% under it. We found no value that we could use for amorphous Ta–N, Ta–Si–N, Ti–Si–N, W–N or a carbide. In 32 scored cases in metallic glasses the same barrier was on average 53% off, and too low in all. So these single hops' barriers and rates shouldn't be taken for those of long-range diffusion. No solution energy was checked. Sites differ, so in nitrides and carbides a case's mean solution energy has a standard error of about 0.24 eV (34% of its typical size), and its mean barrier one of 0.23 eV (18%). In other hosts those are 0.16 eV (26%) and 0.18 eV (16%)."], "members": [{"member": "Li", "note": "Its record has doubts on 2 of 6 places.", "r²SCAN": -0.83, "PBEsol": -0.95, "RPBE": -0.69}, {"member": "Be", "note": "Its record has doubts on 1 of 6 places.", "PBEsol": -0.49, "RPBE": -0.16}, {"member": "B", "r²SCAN": 0.37, "PBEsol": 0.13, "RPBE": 0.4}, {"member": "Na", "note": "Its record has doubts on 2 of 6 places.", "PBEsol": 0.51, "RPBE": 0.65}, {"member": "Mg", "note": "Its record has doubts on 2 of 6 places.", "r²SCAN": -0.27, "PBEsol": -0.47, "RPBE": -0.06}, {"member": "Al", "note": "Its record has doubts on 3 of 6 places.", "r²SCAN": 0.04, "PBEsol": -0.32, "RPBE": 0.18}, {"member": "Si", "note": "In 2 of 6 places it took a host atom's site. Its record has doubts on 1 of 6 places.", "PBEsol": 0.47, "RPBE": 0.98}, {"member": "P", "note": "In 2 of 6 places it took a host atom's site. Its record has doubts on 1 of 6 places.", "PBEsol": 0.31, "RPBE": 0.71}, {"member": "K", "note": "In 1 of 6 places it took a host atom's site. Its record has doubts on 1 of 6 places.", "PBEsol": 1.82, "RPBE": 2.35}, {"member": "Ti", "note": "In 1 of 6 places it took a host atom's site. Its record has doubts on 1 of 6 places.", "r²SCAN": -1.65, "PBEsol": -2.07, "RPBE": -1.41}, {"member": "V", "note": "In 1 of 6 places it took a host atom's site. Its record has doubts on 1 of 6 places.", "r²SCAN": -0.83, "PBEsol": -1.14, "RPBE": -0.59}, {"member": "Cr"}, {"member": "Mn"}, {"member": "Fe"}, {"member": "Co"}, {"member": "Ni"}, {"member": "Cu", "note": "Its record has doubts on 1 of 6 places.", "r²SCAN": 0.82, "PBEsol": 0.49, "RPBE": 0.94}, {"member": "Zn", "note": "Its record has doubts on 2 of 6 places.", "r²SCAN": 1.12, "PBEsol": 0.8, "RPBE": 1.31}, {"member": "Ga", "note": "In 1 of 6 places it took a host atom's site. Its record has doubts on 1 of 6 places.", "PBEsol": 0.7, "RPBE": 1.27}, {"member": "Ge", "note": "In 2 of 6 places it took a host atom's site. Its record has doubts on 1 of 6 places.", "PBEsol": 1.41, "RPBE": 1.83}, {"member": "Y", "note": "In 2 of 6 places it took a host atom's site. Its record has doubts on 1 of 6 places.", "r²SCAN": -1.13, "PBEsol": -1.48, "RPBE": -0.9}, {"member": "Zr", "note": "In 1 of 6 places it took a host atom's site. Its record has doubts on 2 of 6 places.", "r²SCAN": -1.49, "PBEsol": -1.96, "RPBE": -1.29}, {"member": "Nb", "note": "In 1 of 6 places it took a host atom's site. Its record has doubts on 1 of 6 places.", "RPBE": -0.31}, {"member": "Mo", "note": "In 1 of 6 places it took a host atom's site. Its record has doubts on 1 of 6 places.", "r²SCAN": 0.38, "RPBE": 0.46}, {"member": "Ru", "note": "In 1 of 6 places it took a host atom's site.", "PBEsol": -0.13, "RPBE": 0.29}, {"member": "Rh", "note": "In 1 of 6 places it took a host atom's site.", "r²SCAN": -0.17, "PBEsol": -0.42, "RPBE": -0.07}, {"member": "Pd", "PBEsol": 0.28, "RPBE": 0.65}, {"member": "Ag", "note": "In 1 of 6 places it took a host atom's site.", "r²SCAN": 1.67, "PBEsol": 1.2, "RPBE": 1.73}, {"member": "In", "note": "In 2 of 6 places it took a host atom's site. Its record has doubts on 1 of 6 places.", "PBEsol": 1.28, "RPBE": 1.98}, {"member": "Sn", "note": "In 2 of 6 places it took a host atom's site. Its record has doubts on 2 of 6 places.", "r²SCAN": 1.95, "PBEsol": 1.34, "RPBE": 1.97}, {"member": "Sb", "note": "In 1 of 6 places it took a host atom's site. Its record has doubts on 1 of 6 places.", "r²SCAN": 2.34, "PBEsol": 1.6, "RPBE": 2.26}, {"member": "La", "note": "In 1 of 6 places it took a host atom's site. Its record has doubts on 1 of 6 places.", "PBEsol": -0.52, "RPBE": -0.01}, {"member": "Hf", "note": "In 1 of 6 places it took a host atom's site. Its record has doubts on 1 of 6 places.", "r²SCAN": -1.47, "PBEsol": -1.91, "RPBE": -1.24}, {"member": "Ta", "note": "In 1 of 6 places it took a host atom's site. Its record has doubts on 1 of 6 places.", "PBEsol": -0.79}, {"member": "W", "note": "In 1 of 6 places it took a host atom's site. Its record has doubts on 1 of 6 places.", "r²SCAN": 0.89, "PBEsol": 0.28, "RPBE": 0.91}, {"member": "Re", "note": "In 1 of 6 places it took a host atom's site. Its record has doubts on 3 of 6 places.", "r²SCAN": 0.84, "PBEsol": 0.41, "RPBE": 0.95}, {"member": "Ir", "note": "Its record has doubts on 2 of 6 places.", "PBEsol": -0.23, "RPBE": -0.01}, {"member": "Pt", "note": "In 1 of 6 places it took a host atom's site.", "r²SCAN": 0.03, "PBEsol": -0.13, "RPBE": 0.13}, {"member": "Au", "r²SCAN": 1.8, "PBEsol": 1.47, "RPBE": 1.85}, {"member": "Bi", "note": "In 2 of 6 places it took a host atom's site. Its record has doubts on 1 of 6 places.", "r²SCAN": 3.47, "PBEsol": 2.74, "RPBE": 3.42}]}, {"quantity": "the mean barrier of the lowest single hop that was found from where it came to rest, in eV", "methods_and_checks": ["Plane-wave PAW DFT, on paths that a learned potential proposed, in cells of 100 to 120 atoms that learned potentials quenched. The other methods are single points on them, and PBEsol's and RPBE's are scaled to their own volumes. This missed its check. It rests on three loose measurements of Cu's activation energy, with a mark of 25% on average. The last probably includes the energy of solution, and our mean top over the element is 58% under it. We found no value that we could use for amorphous Ta–N, Ta–Si–N, Ti–Si–N, W–N or a carbide. In 32 scored cases in metallic glasses the same barrier was on average 53% off, and too low in all. So these single hops' barriers and rates shouldn't be taken for those of long-range diffusion. No solution energy was checked. Sites differ, so in nitrides and carbides a case's mean solution energy has a standard error of about 0.24 eV (34% of its typical size), and its mean barrier one of 0.23 eV (18%). In other hosts those are 0.16 eV (26%) and 0.18 eV (16%)."], "members": [{"member": "Li", "note": "Its record has doubts on 2 of 6 places.", "r²SCAN": 1.1, "RPBE": 1.01}, {"member": "Be", "note": "Its record has doubts on 1 of 6 places.", "r²SCAN": 1.17, "PBEsol": 1.11, "RPBE": 1.07}, {"member": "B", "r²SCAN": 1.09, "PBEsol": 1.11, "RPBE": 0.98}, {"member": "Na", "note": "Its record has doubts on 2 of 6 places.", "PBEsol": 1.97}, {"member": "Mg", "note": "Its record has doubts on 2 of 6 places.", "r²SCAN": 1.53, "PBEsol": 1.42, "RPBE": 1.41}, {"member": "Al", "note": "Its record has doubts on 3 of 6 places.", "r²SCAN": 1.56, "PBEsol": 1.61, "RPBE": 1.45}, {"member": "Si", "note": "In 2 of 6 places it took a host atom's site. Its record has doubts on 1 of 6 places.", "r²SCAN": 1.73, "PBEsol": 1.56, "RPBE": 1.62}, {"member": "P", "note": "In 2 of 6 places it took a host atom's site. Its record has doubts on 1 of 6 places.", "r²SCAN": 1.42, "PBEsol": 1.41, "RPBE": 1.32}, {"member": "K", "note": "4 of 6 places gave a value. In 1 of 6 places it took a host atom's site. Its record has doubts on 1 of 6 places.", "PBEsol": 2.43, "RPBE": 2.24}, {"member": "Ti", "note": "In 1 of 6 places it took a host atom's site. Its record has doubts on 1 of 6 places.", "PBEsol": 2.03}, {"member": "V", "note": "In 1 of 6 places it took a host atom's site. Its record has doubts on 1 of 6 places.", "r²SCAN": 2.03, "PBEsol": 2.14}, {"member": "Cr"}, {"member": "Mn"}, {"member": "Fe"}, {"member": "Co"}, {"member": "Ni"}, {"member": "Cu", "note": "Its record has doubts on 1 of 6 places.", "r²SCAN": 1.08, "PBEsol": 1.13, "RPBE": 1.05}, {"member": "Zn", "note": "Its record has doubts on 2 of 6 places.", "PBEsol": 1.45, "RPBE": 1.25}, {"member": "Ga", "note": "In 1 of 6 places it took a host atom's site. Its record has doubts on 1 of 6 places.", "r²SCAN": 1.09, "PBEsol": 1.14, "RPBE": 1.0}, {"member": "Ge", "note": "In 2 of 6 places it took a host atom's site. Its record has doubts on 1 of 6 places.", "r²SCAN": 1.07, "PBEsol": 1.03, "RPBE": 1.02}, {"member": "Y", "note": "In 2 of 6 places it took a host atom's site. Its record has doubts on 1 of 6 places.", "r²SCAN": 2.91, "PBEsol": 2.81, "RPBE": 2.71}, {"member": "Zr", "note": "In 1 of 6 places it took a host atom's site. Its record has doubts on 2 of 6 places.", "r²SCAN": 1.87, "PBEsol": 1.85, "RPBE": 1.74}, {"member": "Nb", "note": "In 1 of 6 places it took a host atom's site. Its record has doubts on 1 of 6 places.", "r²SCAN": 2.13, "PBEsol": 2.14, "RPBE": 1.99}, {"member": "Mo", "note": "In 1 of 6 places it took a host atom's site. Its record has doubts on 1 of 6 places.", "r²SCAN": 2.33, "PBEsol": 2.43, "RPBE": 2.15}, {"member": "Ru", "note": "In 1 of 6 places it took a host atom's site.", "r²SCAN": 1.62, "PBEsol": 1.56, "RPBE": 1.47}, {"member": "Rh", "note": "In 1 of 6 places it took a host atom's site.", "r²SCAN": 1.25, "PBEsol": 1.13, "RPBE": 1.2}, {"member": "Pd", "PBEsol": 1.26, "RPBE": 1.17}, {"member": "Ag", "note": "In 1 of 6 places it took a host atom's site.", "PBEsol": 1.51, "RPBE": 1.42}, {"member": "In", "note": "In 2 of 6 places it took a host atom's site. Its record has doubts on 1 of 6 places.", "r²SCAN": 1.7, "PBEsol": 1.63, "RPBE": 1.56}, {"member": "Sn", "note": "In 2 of 6 places it took a host atom's site. Its record has doubts on 2 of 6 places.", "PBEsol": 2.12, "RPBE": 2.03}, {"member": "Sb", "note": "In 1 of 6 places it took a host atom's site. Its record has doubts on 1 of 6 places.", "r²SCAN": 1.65, "PBEsol": 1.6, "RPBE": 1.45}, {"member": "La", "note": "5 of 6 places gave a value. In 1 of 6 places it took a host atom's site. Its record has doubts on 1 of 6 places.", "r²SCAN": 2.15, "PBEsol": 2.02, "RPBE": 1.92}, {"member": "Hf", "note": "In 1 of 6 places it took a host atom's site. Its record has doubts on 1 of 6 places.", "PBEsol": 1.97, "RPBE": 1.85}, {"member": "Ta", "note": "In 1 of 6 places it took a host atom's site. Its record has doubts on 1 of 6 places.", "r²SCAN": 2.2, "PBEsol": 2.21, "RPBE": 2.06}, {"member": "W", "note": "In 1 of 6 places it took a host atom's site. Its record has doubts on 1 of 6 places.", "r²SCAN": 2.41, "PBEsol": 2.48, "RPBE": 2.25}, {"member": "Re", "note": "In 1 of 6 places it took a host atom's site. Its record has doubts on 3 of 6 places.", "PBEsol": 1.85, "RPBE": 1.71}, {"member": "Ir", "note": "Its record has doubts on 2 of 6 places.", "r²SCAN": 1.65, "PBEsol": 1.57, "RPBE": 1.58}, {"member": "Pt", "note": "In 1 of 6 places it took a host atom's site.", "r²SCAN": 1.66, "PBEsol": 1.71, "RPBE": 1.55}, {"member": "Au", "r²SCAN": 1.46, "PBEsol": 1.48, "RPBE": 1.35}, {"member": "Bi", "note": "In 2 of 6 places it took a host atom's site. Its record has doubts on 1 of 6 places.", "r²SCAN": 3.06, "PBEsol": 3.0, "RPBE": 2.78}]}, {"quantity": "the mean energy at that hop's top, against the guest's element, in eV", "methods_and_checks": ["Plane-wave PAW DFT, on paths that a learned potential proposed, in cells of 100 to 120 atoms that learned potentials quenched. The other methods are single points on them, and PBEsol's and RPBE's are scaled to their own volumes. This missed its check. It rests on three loose measurements of Cu's activation energy, with a mark of 25% on average. The last probably includes the energy of solution, and our mean top over the element is 58% under it. We found no value that we could use for amorphous Ta–N, Ta–Si–N, Ti–Si–N, W–N or a carbide. In 32 scored cases in metallic glasses the same barrier was on average 53% off, and too low in all. So these single hops' barriers and rates shouldn't be taken for those of long-range diffusion. No solution energy was checked. Sites differ, so in nitrides and carbides a case's mean solution energy has a standard error of about 0.24 eV (34% of its typical size), and its mean barrier one of 0.23 eV (18%). In other hosts those are 0.16 eV (26%) and 0.18 eV (16%)."], "members": [{"member": "Li", "note": "Its record has doubts on 2 of 6 places.", "r²SCAN": 0.28, "PBEsol": 0.2, "RPBE": 0.32}, {"member": "Be", "note": "Its record has doubts on 1 of 6 places.", "r²SCAN": 0.9, "PBEsol": 0.62, "RPBE": 0.91}, {"member": "B", "r²SCAN": 1.46, "PBEsol": 1.24, "RPBE": 1.38}, {"member": "Na", "note": "Its record has doubts on 2 of 6 places.", "r²SCAN": 2.46, "PBEsol": 2.48, "RPBE": 2.53}, {"member": "Mg", "note": "Its record has doubts on 2 of 6 places.", "r²SCAN": 1.25, "PBEsol": 0.95, "RPBE": 1.35}, {"member": "Al", "note": "Its record has doubts on 3 of 6 places.", "r²SCAN": 1.6, "PBEsol": 1.29, "RPBE": 1.62}, {"member": "Si", "note": "In 2 of 6 places it took a host atom's site. Its record has doubts on 1 of 6 places.", "r²SCAN": 2.66, "PBEsol": 2.03, "RPBE": 2.6}, {"member": "P", "note": "In 2 of 6 places it took a host atom's site. Its record has doubts on 1 of 6 places.", "r²SCAN": 2.05, "PBEsol": 1.72, "RPBE": 2.03}, {"member": "K", "note": "4 of 6 places gave a value. In 1 of 6 places it took a host atom's site. Its record has doubts on 1 of 6 places.", "r²SCAN": 5.18, "PBEsol": 4.79, "RPBE": 5.23}, {"member": "Ti", "note": "In 1 of 6 places it took a host atom's site. Its record has doubts on 1 of 6 places.", "r²SCAN": 0.36, "PBEsol": -0.05, "RPBE": 0.47}, {"member": "V", "note": "In 1 of 6 places it took a host atom's site. Its record has doubts on 1 of 6 places.", "r²SCAN": 1.2, "PBEsol": 1.0, "RPBE": 1.29}, {"member": "Cr"}, {"member": "Mn"}, {"member": "Fe"}, {"member": "Co"}, {"member": "Ni"}, {"member": "Cu", "note": "Its record has doubts on 1 of 6 places.", "r²SCAN": 1.9, "PBEsol": 1.62, "RPBE": 1.99}, {"member": "Zn", "note": "Its record has doubts on 2 of 6 places.", "PBEsol": 2.24, "RPBE": 2.56}, {"member": "Ga", "note": "In 1 of 6 places it took a host atom's site. Its record has doubts on 1 of 6 places.", "r²SCAN": 2.25, "PBEsol": 1.84, "RPBE": 2.26}, {"member": "Ge", "note": "In 2 of 6 places it took a host atom's site. Its record has doubts on 1 of 6 places.", "r²SCAN": 2.95, "PBEsol": 2.44, "RPBE": 2.85}, {"member": "Y", "note": "In 2 of 6 places it took a host atom's site. Its record has doubts on 1 of 6 places.", "r²SCAN": 1.78, "PBEsol": 1.33, "RPBE": 1.8}, {"member": "Zr", "note": "In 1 of 6 places it took a host atom's site. Its record has doubts on 2 of 6 places.", "r²SCAN": 0.39, "PBEsol": -0.11}, {"member": "Nb", "note": "In 1 of 6 places it took a host atom's site. Its record has doubts on 1 of 6 places.", "r²SCAN": 1.68, "PBEsol": 1.22, "RPBE": 1.68}, {"member": "Mo", "note": "In 1 of 6 places it took a host atom's site. Its record has doubts on 1 of 6 places.", "r²SCAN": 2.71, "PBEsol": 2.29, "RPBE": 2.61}, {"member": "Ru", "note": "In 1 of 6 places it took a host atom's site.", "r²SCAN": 1.76, "PBEsol": 1.43, "RPBE": 1.77}, {"member": "Rh", "note": "In 1 of 6 places it took a host atom's site.", "r²SCAN": 1.07, "PBEsol": 0.71, "RPBE": 1.13}, {"member": "Pd", "RPBE": 1.82}, {"member": "Ag", "note": "In 1 of 6 places it took a host atom's site.", "r²SCAN": 3.21, "PBEsol": 2.71, "RPBE": 3.14}, {"member": "In", "note": "In 2 of 6 places it took a host atom's site. Its record has doubts on 1 of 6 places.", "r²SCAN": 3.51, "PBEsol": 2.91, "RPBE": 3.53}, {"member": "Sn", "note": "In 2 of 6 places it took a host atom's site. Its record has doubts on 2 of 6 places.", "r²SCAN": 4.16, "PBEsol": 3.45, "RPBE": 4.01}, {"member": "Sb", "note": "In 1 of 6 places it took a host atom's site. Its record has doubts on 1 of 6 places.", "r²SCAN": 3.99, "PBEsol": 3.19, "RPBE": 3.71}, {"member": "La", "note": "5 of 6 places gave a value. In 1 of 6 places it took a host atom's site. Its record has doubts on 1 of 6 places.", "r²SCAN": 2.02, "RPBE": 1.93}, {"member": "Hf", "note": "In 1 of 6 places it took a host atom's site. Its record has doubts on 1 of 6 places.", "r²SCAN": 0.54, "PBEsol": 0.06, "RPBE": 0.61}, {"member": "Ta", "note": "In 1 of 6 places it took a host atom's site. Its record has doubts on 1 of 6 places.", "r²SCAN": 1.94, "PBEsol": 1.42, "RPBE": 1.91}, {"member": "W", "note": "In 1 of 6 places it took a host atom's site. Its record has doubts on 1 of 6 places.", "r²SCAN": 3.3, "PBEsol": 2.76, "RPBE": 3.16}, {"member": "Re", "note": "In 1 of 6 places it took a host atom's site. Its record has doubts on 3 of 6 places.", "r²SCAN": 2.73, "PBEsol": 2.26, "RPBE": 2.67}, {"member": "Ir", "note": "Its record has doubts on 2 of 6 places.", "r²SCAN": 1.53, "PBEsol": 1.34, "RPBE": 1.57}, {"member": "Pt", "note": "In 1 of 6 places it took a host atom's site.", "r²SCAN": 1.69, "PBEsol": 1.58, "RPBE": 1.68}, {"member": "Au", "r²SCAN": 3.26, "PBEsol": 2.95, "RPBE": 3.19}, {"member": "Bi", "note": "In 2 of 6 places it took a host atom's site. Its record has doubts on 1 of 6 places.", "r²SCAN": 6.54, "PBEsol": 5.74, "RPBE": 6.2}]}]}